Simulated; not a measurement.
{"material": "amorphous C₄₅N₂₃Si₁₇H₁₅ at 3.127 g/cm³", "nominal_atomic_percent": {"C": 45.0, "H": 15.0, "N": 23.0, "Si": 17.0}, "how_its_cells_were_made": "Learned potentials (NEPs) cooled 6 melts of about 112 atoms (starting temperature 4000 K) at 8.8 to 35 K/ps, at the stated density. Of several coolings of each, the amorphous one of lowest energy was annealed by the learned potential PET-MAD. The amorphous ones were 6 from NEP89. VASP, in r²SCAN+rVV10 without spin, then relaxed each glass's atoms at 0 K. Springs hindered gas molecules from forming while it was hot. The density is an input. So fast a quench leaves far more dangling bonds than a real film has, and the composition may really crystallise or unmix.", "caution": "Some of these results are doubtful; see the notes after them.", "cell": "Number 4 of 6. One cell's values scatter about the glass's.", "atoms_in_the_cell": {"C": 51, "H": 17, "N": 27, "Si": 19}, "structure": {"method": "A learned potential's quench, last relaxed in r²SCAN+rVV10 by our DFT code.", "cubic_cell_side_angstrom": 9.355, "positions_angstrom": {"C": [[1.14, 5.91, 2.32], [1.17, 5.67, 3.84], [6.55, 6.9, 9.23], [8.36, 6.52, 2.09], [3.19, 8.48, 5.16], [5.15, 4.12, 4.08], [2.73, 8.84, 2.92], [0.96, 9.18, 5.36], [3.95, 3.06, 4.41], [4.03, 6.16, 8.3], [2.92, 4.14, 4.07], [2.7, 5.93, 2.33], [2.55, 0.84, 3.63], [1.4, 4.17, 3.91], [2.32, 0.44, 5.08], [3.45, 6.56, 1.26], [4.88, 0.96, 3.02], [8.03, 8.47, 3.38], [0.45, 7.93, 0.9], [0.19, 8.23, 3.26], [2.45, 7.82, 4.0], [7.4, 7.23, 2.82], [5.22, 6.06, 7.41], [6.36, 6.67, 7.77], [5.43, 6.82, 4.34], [0.32, 7.18, 2.15], [3.06, 7.5, 6.24], [6.28, 6.59, 3.15], [4.84, 4.7, 2.78], [5.38, 5.13, 6.27], [3.76, 1.85, 3.38], [7.16, 4.42, 1.74], [0.92, 7.93, 4.49], [2.7, 7.84, 7.54], [0.26, 6.54, 4.79], [6.39, 4.43, 0.41], [2.6, 6.35, 3.8], [3.72, 7.77, 8.55], [5.76, 5.8, 0.69], [2.96, 5.35, 7.51], [2.9, 8.86, 1.57], [2.72, 6.02, 6.11], [4.86, 5.46, 4.89], [1.59, 7.62, 0.12], [1.48, 7.57, 8.13], [4.26, 5.75, 0.37], [2.99, 7.75, 0.61], [5.95, 5.49, 2.21], [3.41, 4.59, 2.61], [8.41, 5.23, 1.7], [3.33, 5.48, 4.81]], "H": [[4.19, 8.77, 4.87], [1.43, 5.73, 8.88], [4.57, 7.33, 3.93], [8.64, 6.53, 4.29], [1.65, 5.86, 6.0], [1.22, 3.76, 2.92], [0.35, 0.5, 4.81], [7.61, 6.74, 0.06], [5.9, 3.25, 7.97], [4.8, 4.25, 6.53], [8.95, 7.84, 0.25], [1.69, 1.39, 3.26], [3.41, 4.37, 7.37], [0.61, 9.16, 2.88], [3.48, 2.31, 2.44], [7.05, 4.33, 8.92], [5.2, 0.18, 3.68]], "N": [[8.5, 5.06, 7.24], [9.14, 3.17, 8.77], [7.92, 4.13, 4.98], [2.44, 0.64, 0.95], [2.51, 3.06, 0.21], [0.27, 7.68, 7.5], [0.42, 4.88, 1.48], [6.37, 1.82, 4.85], [9.32, 0.55, 8.8], [7.83, 0.21, 2.41], [4.54, 1.2, 8.57], [7.24, 3.16, 2.45], [7.55, 8.79, 4.68], [5.59, 9.32, 6.59], [8.88, 1.91, 4.16], [6.21, 8.29, 0.09], [6.54, 2.86, 7.27], [7.07, 1.45, 0.18], [1.7, 5.09, 8.15], [7.2, 7.1, 6.72], [3.98, 2.55, 5.83], [5.28, 3.52, 0.38], [8.39, 1.1, 6.75], [1.11, 3.13, 6.27], [0.4, 1.99, 1.66], [2.07, 1.02, 7.56], [5.35, 0.93, 1.82]], "Si": [[0.83, 3.33, 0.72], [5.47, 1.73, 6.31], [8.38, 1.87, 2.54], [2.4, 1.91, 6.2], [7.85, 1.03, 5.2], [6.79, 0.07, 1.14], [0.44, 0.09, 7.19], [8.22, 1.76, 8.32], [0.71, 0.45, 0.89], [0.13, 3.34, 4.89], [6.75, 3.3, 4.07], [5.51, 1.92, 0.4], [2.87, 1.47, 8.93], [8.85, 6.57, 6.54], [5.1, 8.92, 8.21], [7.12, 4.39, 6.47], [3.71, 4.05, 0.82], [6.31, 8.02, 5.59], [0.49, 4.08, 7.55]]}}, "density": {"method": "It's an input.", "g_per_cm3": 3.13}, "pressure": {"method": "The static pressure at that density, in r²SCAN+rVV10 by our DFT code.", "known_error": "It was within 1.5 GPa of VASP's in 19 films. It depends on the quench, and isn't a prediction of a deposited film's stress.", "caution": "Some of these results are doubtful; see the notes after them.", "gpa": 19.1, "notes_on_the_results": {"caution": ["At this density the quenched network is strongly compressed, so the values below aren't those of a film that is free of stress."]}}, "thermal_conductivity": {"method": "Calculated by the harmonic theory of Allen and Feldman, in r²SCAN+rVV10 without spin, by our plane-wave PAW DFT code. That relaxed the cell's atoms again at its volume, to 0.003 eV/Å, and found its force constants by perturbation theory, at 500 eV and the k-point (¼, ¼, ¼). They were interpolated to 4×4×4 wavevectors. The long-ranged forces of the Born charges are left out in this cell, where the filled and empty levels at that k-point, which may be a defect's, lie within 0.5 eV, and the levels there are smeared by 0.05 eV. A mode's diffusivity sums its couplings to the others by the heat flux, and we gave that sum's delta function a Gaussian's standard deviation of 2.5 meV, which is four spacings of the lower half of the modes. The modes have Bose–Einstein statistics, and the structure is frozen at every temperature. Anharmonicity, the long free paths of sound waves, any electrons' heat and a film's interfaces are left out.", "known_error": "It failed its check, and can read far too low. For 17 films of silicon nitride, silicon and carbon at room temperature, it gave a median 0.7 of the measured value, and 0.4 to 1.0 for eight in ten. It told them apart no better than one constant does. Hydrogenated silicon came out at a third of the measured value, and a bulk diamond-like carbon at under a tenth. Three carbon films read 0.8 to 1.5 at room temperature, and 0.4 to 0.9 at 100 K.", "cautions": ["Some of these results are doubtful; see the notes after them."], "at_300_k_w_per_m_k": 1.49, "along_x_y_and_z_at_300_k_w_per_m_k": [1.49, 1.45, 1.51], "by_temperature_w_per_m_k": {"100 K": 0.448, "150 K": 0.785, "200 K": 1.07, "250 K": 1.3, "300 K": 1.49, "400 K": 1.74, "500 K": 1.89, "600 K": 2.0}, "notes_on_the_results": {"cautions": ["In this cell, halving or doubling the Gaussian changes the value at 100 K by 26%."]}}, "notes_on_the_results": {"caution": ["Some or all of this glass's cells have partly unmixed, into domains about as wide as a cell. So the values can depend on the cell's size, and needn't be a uniform glass's."]}, "run_times": ["r²SCAN+rVV10 relaxation, perturbation theory and Allen–Feldman sums in our DFT code (114 atoms): 409 s on 16 vCPUs (AMD EPYC)."]}